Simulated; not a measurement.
{"formula": "V3NiIr2Ga2Al", "space_group": "Amm2", "property": "orbital make-up of the electronic states", "method": {"name": "r²SCAN, with Löwdin's projections of the states", "program": "our DFT code", "known_error": "In our tests on 61 crystals, our DFT code and VASP agreed within 0.05 eV on a centre and 1 point on a share nine times in ten, but another choice of orbitals often changes a share by 10 to 60% of itself, and typically moves a centre by 0.1 eV, or by 0.3 for an early metal's d and 0.7 for a metal's p."}, "notes": ["Our DFT code projects the states on free atoms' orbitals, made orthogonal by Löwdin's method, and our own script averages over energy, so counts and shares are approximate.", "A shell's centre is the mean energy of the middle 80% of its filled states, over all its element's atoms, and its marks are the means around their 10% and 90% points. Its count includes its share of the bonds, so a formally empty shell has one too.", "Energies are from the Fermi level, and states are counted down to −12 eV, or −17 for V 3d, Ga 4s, Ga 4p and Al 3p. A shell may have gaps between its marks, so its centre is a mean and needn't be a level. Weight in a distant band can pull a mark far out, and the centre too.", "Densities of states are of both spins, and are converged to about 5%, except beside narrow peaks and in dips. Those at the Fermi level are averaged over about 0.1 eV, so beside a steep edge they take in its tail.", "The rest of the states lies in shells that aren't named, such as most elements' outer s, or in no orbital, as between the atoms. Most metals' empty p shells aren't projected on, so their neighbours' counts and shares take in part of that weight.", "These states are calculated without spin–orbit coupling, which would split Ir 5d.", "The remaining notes are on the crystal's structure and ground state.", "r²SCAN can give a metal moments that are too large, or that the real one lacks, and can choose the wrong order."], "structure": {"cell": {"a": 2.788, "b": 12.332, "c": 7.117}, "sites": [["V", "2a", 0, 0, 0], ["V", "4d", 0, 0.1875, 0.4477], ["Ni", "2a", 0, 0, 0.6346], ["Ir", "4e", 0.5, 0.1633, 0.1337], ["Ga", "4e", 0.5, 0.1412, 0.7699], ["Al", "2b", 0.5, 0, 0.3565]], "relaxed_in": "r²SCAN", "starting_structure": "a calculated one from the Open Quantum Materials Database"}, "values": {"filled_shells": {"V 3d": {"electrons_per_atom": 3.9, "centre_eV": -2.07, "lower_mark_eV": -5.1, "upper_mark_eV": -0.4}, "Ni 3d": {"electrons_per_atom": 8.9, "centre_eV": -2.57, "lower_mark_eV": -3.9, "upper_mark_eV": -1.1}, "Ir 5d": {"electrons_per_atom": 7.9, "centre_eV": -3.64, "lower_mark_eV": -5.5, "upper_mark_eV": -1.6}, "Ga 4s": {"electrons_per_atom": 1.1, "centre_eV": -7.59, "lower_mark_eV": -10.1, "upper_mark_eV": -3.0}, "Ga 4p": {"electrons_per_atom": 2.5, "centre_eV": -3.96, "lower_mark_eV": -7.8, "upper_mark_eV": -1.0}, "Al 3p": {"electrons_per_atom": 2.4, "centre_eV": -3.89, "lower_mark_eV": -7.4, "upper_mark_eV": -0.9}}, "states_at_the_fermi_level_per_eV_per_atom": 0.44, "mean_states_per_eV_per_atom_in_ranges_from_the_fermi_level": {"−1.5 to 0 eV": 0.73, "−0.3 to 0 eV": 0.52, "0 to 0.3 eV": 0.74, "0 to 1.5 eV": 0.92}, "shares_at_the_fermi_level_percent": {"V 3d": 67, "Ir 5d": 11, "Ni 3d": 9, "Ga 4p": 5, "Al 3p": 2, "Ga 4s": 1, "the rest": 4}, "states_at_the_fermi_level_per_eV_per_atom_of_its_element": {"V 3d": 0.89, "Ni 3d": 0.35, "Ir 5d": 0.23, "Ga 4s": 0.013, "Ga 4p": 0.11, "Al 3p": 0.096}}, "ground_state": {"method": "r²SCAN", "program": "our DFT code", "energy_above_hull_meV_per_atom": 102, "magnetic_order": "antiferromagnetic"}, "notes_on_the_results": {"notes": ["Within 1.5 eV of the Fermi level the density of states, per eV and atom and averaged over about 0.1 eV, is highest (1.24) at +1.40 eV. Within 1.5 eV of the Fermi level it is lowest (0.42) at −0.05 eV."]}, "run_times": {"this_property": ["Our DFT code, r²SCAN single point with density of states (18 atoms, 252 k-points, 1,452-point k-mesh for the density of states, spin-polarised): 7.5 min on 16 vCPUs (Intel Xeon)."]}}